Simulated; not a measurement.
{"material": "Al₀.₃₇₅Ga₀.₆₂₅As₀.₈₇₅Sb₀.₁₂₅/Ge on Ge(110)", "family": "junctions between semiconductors of different families", "design": {"substrate": "Ge", "face": "110", "first": "Al0.375Ga0.625As0.875Sb0.125", "second": "Ge"}, "junction": "Al₀.₃₇₅Ga₀.₆₂₅As₀.₈₇₅Sb₀.₁₂₅/Ge on Ge(110)", "substrate": "Ge", "face": "110", "method": "VASP. Each layer is strained to the substrate's lattice and relaxed in r²SCAN+rVV10. Its band edges are HSE06's, plus the shift that spin–orbit coupling gives the valence edge in r²SCAN. A superlattice of the two, relaxed in r²SCAN, lines them up. An alloy's conduction edge is the centre of its lowest unfolded valley. Its valence edge comes from the centre of its cell's three top levels, split again by the standard three-band formula, with its parents' calculated splitting under this strain and the cell's own strength of spin–orbit coupling.", "check_against_measurements": {"summary": "Against 14 measured junctions between families, the barrier for holes missed by 0.38 eV on average and by up to 0.75. Ten have germanium or its tin alloy as one side, six of them from one laboratory, and all ten steps came out too large in size. Only two join a III–V to a II–VI, and both came out about 0.2 eV too small. The other two, with silicon and copper chloride, came out 0.6 eV too small, and silicon-rich layers were left out of these rules after that was seen. Ten were measured on (001), where the offset depends on the interface's make-up, and all were calculated on (110). Barriers for electrons missed by 0.34 on average, their changes were no better than predicting none, and the gaps weren't scored.", "properties": {"barrier for holes": {"bar": "missed, with values 0.38 eV off on average against a bar of 0.34, though its error in a change is 0.17 where predicting no change has 0.49", "least_change_taken_as_resolved": "0.65 eV"}}, "failed": {"barrier for electrons": "an error in a change of 0.34 eV, against a bar of 0.17 and 0.33 for predicting no change"}}, "limits": "The atoms are at rest and the interfaces abrupt. Each layer is taken as coherent and uniform, whether or not it could be grown so. This method's gaps are mostly too small, by up to about 0.3 eV in cubic III–V compounds, 0.5 in cubic II–VI ones and 0.9 in ZnO, so it can close a narrow gap that is really open. Real interfaces between families mix and dope each other, which is left out. Against the centre of the top levels in cells of 256 atoms, in r²SCAN without spin–orbit coupling, an alloy's valence edge was mostly within 0.04 eV, but up to 0.12 too low in alloys of very unlike anions, whose highest, partly localised level lay up to 0.18 above it. The small cell also mixes the valleys, so the conduction edge can lie 0.3 eV above the cell's lowest level, and is then uncertain by about 0.1.", "definition": "A barrier is the step in energy that a carrier meets in passing from the first layer into the second, as the mean of the superlattice's two interfaces. For electrons it is the second layer's conduction edge less the first's, and for holes the first layer's valence edge less the second's.", "barriers_eV": {"HSE06": {"electrons": -0.28, "holes": -0.563}, "HSE06 with spin–orbit coupling": {"electrons": -0.28, "holes": -0.545}}, "alignment_as_calculated": "of type I, with both carriers in the second layer, though its smaller barrier is near enough to zero for the method's error to change the type", "first_layer": {"material": "Al0.375Ga0.625As0.875Sb0.125", "cell": "one special quasirandom structure of 32 atoms", "unstrained_a_by_Vegards_law_A": 5.716, "mean_strain_in_plane_percent": -1.15, "strain_along_growth_axis_percent": 0.75, "mean_tensile_stress_in_plane_GPa": -1.9, "mean_bond_lengths_A": {"Al–As": 2.447, "Al–Sb": 2.581, "Ga–As": 2.447, "Ga–Sb": 2.574}, "band_gap_eV": {"HSE06": 1.655, "HSE06 with spin–orbit coupling": 1.541}, "HSE06_valleys_above_conduction_edge_eV": {"Γ": [0.0], "X": [0.13, 0.14, 0.01], "Δ": [0.17, 0.17, 0.05], "L": [0.24, 0.28, 0.1, 0.1]}, "splitting_of_top_two_valence_bands_from_its_parents_under_this_strain_eV": 0.086, "small_cells_own_highest_level_above_the_valence_edge_eV": 0.1, "structure_before_relaxing": {"cell_A": [[7.99, 0.0, 0.0], [0.0, 11.3, 0.0], [0.0, 0.0, 8.14]], "symbols": ["Al", "As", "Ga", "As", "Al", "As", "Ga", "As", "Al", "Sb", "Al", "As", "Ga", "As", "Al", "As", "Al", "As", "Ga", "As", "Ga", "As", "Ga", "As", "Ga", "Sb", "Ga", "As", "Ga", "As", "Ga", "As"], "positions_A": [[0.0, 0.0, 1.018], [0.0, 1.412, 3.053], [1.998, 2.825, 3.053], [1.998, 4.238, 1.018], [0.0, 0.0, 5.088], [0.0, 1.412, 7.123], [1.998, 2.825, 7.123], [1.998, 4.238, 5.088], [0.0, 5.65, 1.018], [0.0, 7.062, 3.053], [1.998, 8.475, 3.053], [1.998, 9.888, 1.018], [0.0, 5.65, 5.088], [0.0, 7.062, 7.123], [1.998, 8.475, 7.123], [1.998, 9.888, 5.088], [3.995, 0.0, 1.018], [3.995, 1.412, 3.053], [5.993, 2.825, 3.053], [5.993, 4.238, 1.018], [3.995, 0.0, 5.088], [3.995, 1.412, 7.123], [5.993, 2.825, 7.123], [5.993, 4.238, 5.088], [3.995, 5.65, 1.018], [3.995, 7.062, 3.053], [5.993, 8.475, 3.053], [5.993, 9.888, 1.018], [3.995, 5.65, 5.088], [3.995, 7.062, 7.123], [5.993, 8.475, 7.123], [5.993, 9.888, 5.088]]}, "structure_after_relaxing": {"cell_A": [[7.99, 0.0, 0.0], [0.0, 11.3, 0.0], [0.0, 0.0, 8.144]], "symbols": ["Al", "As", "Ga", "As", "Al", "As", "Ga", "As", "Al", "Sb", "Al", "As", "Ga", "As", "Al", "As", "Al", "As", "Ga", "As", "Ga", "As", "Ga", "As", "Ga", "Sb", "Ga", "As", "Ga", "As", "Ga", "As"], "positions_A": [[-0.003, 0.038, 1.003], [-0.002, 1.404, 3.055], [2.0, 2.827, 3.059], [2.0, 4.176, 0.987], [-0.001, 0.042, 5.107], [-0.002, 1.402, 7.127], [2.001, 2.784, 7.125], [1.997, 4.181, 5.124], [-0.003, 5.568, 0.911], [0.006, 7.046, 3.051], [1.996, 8.675, 3.056], [1.997, 9.939, 0.971], [-0.002, 5.583, 5.18], [0.002, 7.056, 7.126], [1.999, 8.479, 7.124], [1.997, 9.94, 5.135], [3.998, 0.033, 1.005], [3.997, 1.404, 3.057], [5.991, 2.829, 3.059], [5.99, 4.173, 0.987], [4.0, 0.036, 5.108], [3.997, 1.401, 7.128], [5.99, 2.785, 7.124], [5.994, 4.179, 5.124], [3.998, 5.576, 0.929], [3.987, 7.048, 3.055], [5.992, 8.634, 3.056], [5.993, 9.932, 0.982], [3.999, 5.578, 5.181], [3.992, 7.048, 7.127], [5.989, 8.473, 7.123], [5.995, 9.933, 5.124]]}}, "second_layer": {"material": "Ge", "cell": "four atoms", "unstrained_a_by_Vegards_law_A": 5.65, "mean_strain_in_plane_percent": 0.0, "strain_along_growth_axis_percent": -0.0, "mean_tensile_stress_in_plane_GPa": -0.1, "mean_bond_lengths_A": {"Ge–Ge": 2.447}, "band_gap_eV": {"HSE06": 0.812, "HSE06 with spin–orbit coupling": 0.716}, "HSE06_valleys_above_conduction_edge_eV": {"L": [-0.0, -0.0, 0.0, 0.0], "Γ": [0.09], "Δ": [0.24, 0.24, 0.24], "X": [0.44, 0.44, 0.44]}, "r2SCAN_splitting_of_top_two_valence_bands_eV": 0.0, "structure_before_relaxing": {"cell_A": [[3.995, 0.0, 0.0], [0.0, 5.65, 0.0], [0.0, 0.0, 3.995]], "symbols": ["Ge", "Ge", "Ge", "Ge"], "positions_A": [[0.0, 0.0, 0.999], [0.0, 1.412, 2.996], [1.998, 2.825, 2.996], [1.998, 4.238, 0.999]]}, "structure_after_relaxing": {"cell_A": [[3.995, 0.0, 0.0], [0.0, 5.65, 0.0], [0.0, 0.0, 3.995]], "symbols": ["Ge", "Ge", "Ge", "Ge"], "positions_A": [[0.0, 0.0, 0.999], [0.0, 1.412, 2.996], [1.998, 2.825, 2.996], [1.998, 4.238, 0.999]]}}, "superlattice_before_relaxing": {"cell_A": [[7.99, 0.0, 0.0], [0.0, 11.3, 0.0], [0.0, 0.0, 32.269]], "symbols": ["Al", "As", "Ga", "As", "Al", "As", "Ga", "As", "Al", "Sb", "Al", "As", "Ga", "As", "Al", "As", "Al", "As", "Ga", "As", "Ga", "As", "Ga", "As", "Ga", "Sb", "Ga", "As", "Ga", "As", "Ga", "As", "Al", "As", "Ga", "As", "Al", "As", "Ga", "As", "Al", "Sb", "Al", "As", "Ga", "As", "Al", "As", "Al", "As", "Ga", "As", "Ga", "As", "Ga", "As", "Ga", "Sb", "Ga", "As", "Ga", "As", "Ga", "As", "Ge", "Ge", "Ge", "Ge", "Ge", "Ge", "Ge", "Ge", "Ge", "Ge", "Ge", "Ge", "Ge", "Ge", "Ge", "Ge", "Ge", "Ge", "Ge", "Ge", "Ge", "Ge", "Ge", "Ge", "Ge", "Ge", "Ge", "Ge", "Ge", "Ge", "Ge", "Ge", "Ge", "Ge", "Ge", "Ge", "Ge", "Ge", "Ge", "Ge", "Ge", "Ge", "Ge", "Ge", "Ge", "Ge", "Ge", "Ge", "Ge", "Ge", "Ge", "Ge", "Ge", "Ge", "Ge", "Ge", "Ge", "Ge", "Ge", "Ge", "Ge", "Ge", "Ge", "Ge"], "positions_A": [[7.987, 0.038, 1.003], [7.989, 1.404, 3.055], [2.0, 2.827, 3.059], [2.0, 4.176, 0.987], [7.989, 0.042, 5.107], [7.988, 1.402, 7.127], [2.001, 2.784, 7.125], [1.997, 4.181, 5.124], [7.987, 5.568, 0.911], [0.006, 7.046, 3.051], [1.996, 8.675, 3.056], [1.997, 9.939, 0.971], [7.988, 5.583, 5.18], [0.002, 7.056, 7.126], [1.999, 8.479, 7.124], [1.997, 9.94, 5.135], [3.998, 0.033, 1.005], [3.997, 1.404, 3.057], [5.991, 2.829, 3.059], [5.99, 4.173, 0.987], [4.0, 0.036, 5.108], [3.997, 1.401, 7.128], [5.99, 2.785, 7.124], [5.994, 4.179, 5.124], [3.998, 5.576, 0.929], [3.987, 7.048, 3.055], [5.992, 8.634, 3.056], [5.993, 9.932, 0.982], [3.999, 5.578, 5.181], [3.992, 7.048, 7.127], [5.989, 8.473, 7.123], [5.995, 9.933, 5.124], [7.987, 0.038, 9.147], [7.989, 1.404, 11.199], [2.0, 2.827, 11.203], [2.0, 4.176, 9.131], [7.989, 0.042, 13.251], [7.988, 1.402, 15.272], [2.001, 2.784, 15.269], [1.997, 4.181, 13.268], [7.987, 5.568, 9.056], [0.006, 7.046, 11.196], [1.996, 8.675, 11.2], [1.997, 9.939, 9.116], [7.988, 5.583, 13.324], [0.002, 7.056, 15.27], [1.999, 8.479, 15.268], [1.997, 9.94, 13.279], [3.998, 0.033, 9.149], [3.997, 1.404, 11.201], [5.991, 2.829, 11.203], [5.99, 4.173, 9.131], [4.0, 0.036, 13.252], [3.997, 1.401, 15.272], [5.99, 2.785, 15.269], [5.994, 4.179, 13.268], [3.998, 5.576, 9.073], [3.987, 7.048, 11.2], [5.992, 8.634, 11.2], [5.993, 9.932, 9.126], [3.999, 5.578, 13.326], [3.992, 7.048, 15.271], [5.989, 8.473, 15.268], [5.995, 9.933, 13.268], [7.99, 0.0, 17.287], [7.99, 1.412, 19.285], [1.998, 2.825, 19.285], [1.998, 4.238, 17.287], [7.99, 0.0, 21.282], [7.99, 1.412, 23.28], [1.998, 2.825, 23.28], [1.998, 4.238, 21.282], [7.99, 0.0, 25.278], [7.99, 1.412, 27.275], [1.998, 2.825, 27.275], [1.998, 4.238, 25.278], [7.99, 0.0, 29.273], [7.99, 1.412, 31.27], [1.998, 2.825, 31.27], [1.998, 4.238, 29.273], [7.99, 5.65, 17.287], [7.99, 7.062, 19.285], [1.998, 8.475, 19.285], [1.998, 9.888, 17.287], [7.99, 5.65, 21.282], [7.99, 7.062, 23.28], [1.998, 8.475, 23.28], [1.998, 9.888, 21.282], [7.99, 5.65, 25.278], [7.99, 7.062, 27.275], [1.998, 8.475, 27.275], [1.998, 9.888, 25.278], [7.99, 5.65, 29.273], [7.99, 7.062, 31.27], [1.998, 8.475, 31.27], [1.998, 9.888, 29.273], [3.995, 0.0, 17.287], [3.995, 1.412, 19.285], [5.993, 2.825, 19.285], [5.993, 4.238, 17.287], [3.995, 0.0, 21.282], [3.995, 1.412, 23.28], [5.993, 2.825, 23.28], [5.993, 4.238, 21.282], [3.995, 0.0, 25.278], [3.995, 1.412, 27.275], [5.993, 2.825, 27.275], [5.993, 4.238, 25.278], [3.995, 0.0, 29.273], [3.995, 1.412, 31.27], [5.993, 2.825, 31.27], [5.993, 4.238, 29.273], [3.995, 5.65, 17.287], [3.995, 7.062, 19.285], [5.993, 8.475, 19.285], [5.993, 9.888, 17.287], [3.995, 5.65, 21.282], [3.995, 7.062, 23.28], [5.993, 8.475, 23.28], [5.993, 9.888, 21.282], [3.995, 5.65, 25.278], [3.995, 7.062, 27.275], [5.993, 8.475, 27.275], [5.993, 9.888, 25.278], [3.995, 5.65, 29.273], [3.995, 7.062, 31.27], [5.993, 8.475, 31.27], [5.993, 9.888, 29.273]]}, "superlattice_after_relaxing": {"cell_A": [[7.99, 0.0, 0.0], [0.0, 11.3, 0.0], [0.0, 0.0, 32.269]], "symbols": ["Al", "As", "Ga", "As", "Al", "As", "Ga", "As", "Al", "Sb", "Al", "As", "Ga", "As", "Al", "As", "Al", "As", "Ga", "As", "Ga", "As", "Ga", "As", "Ga", "Sb", "Ga", "As", "Ga", "As", "Ga", "As", "Al", "As", "Ga", "As", "Al", "As", "Ga", "As", "Al", "Sb", "Al", "As", "Ga", "As", "Al", "As", "Al", "As", "Ga", "As", "Ga", "As", "Ga", "As", "Ga", "Sb", "Ga", "As", "Ga", "As", "Ga", "As", "Ge", "Ge", "Ge", "Ge", "Ge", "Ge", "Ge", "Ge", "Ge", "Ge", "Ge", "Ge", "Ge", "Ge", "Ge", "Ge", "Ge", "Ge", "Ge", "Ge", "Ge", "Ge", "Ge", "Ge", "Ge", "Ge", "Ge", "Ge", "Ge", "Ge", "Ge", "Ge", "Ge", "Ge", "Ge", "Ge", "Ge", "Ge", "Ge", "Ge", "Ge", "Ge", "Ge", "Ge", "Ge", "Ge", "Ge", "Ge", "Ge", "Ge", "Ge", "Ge", "Ge", "Ge", "Ge", "Ge", "Ge", "Ge", "Ge", "Ge", "Ge", "Ge", "Ge", "Ge"], "positions_A": [[7.987, 0.019, 1.02], [7.989, 1.33, 3.099], [2.001, 2.746, 3.08], [2.007, 4.125, 1.019], [7.988, -0.035, 5.137], [7.987, 1.332, 7.147], [1.999, 2.715, 7.133], [1.997, 4.113, 5.135], [7.989, 5.515, 0.909], [0.008, 6.968, 3.068], [1.997, 8.595, 3.073], [1.996, 9.91, 1.015], [7.988, 5.515, 5.201], [0.002, 6.987, 7.146], [1.999, 8.407, 7.132], [1.996, 9.865, 5.147], [3.998, 0.015, 1.021], [3.996, 1.326, 3.102], [5.989, 2.747, 3.078], [5.983, 4.124, 1.016], [4.0, -0.04, 5.14], [3.997, 1.332, 7.149], [5.99, 2.717, 7.132], [5.993, 4.112, 5.134], [3.997, 5.549, 0.896], [3.984, 6.966, 3.065], [5.99, 8.55, 3.076], [5.994, 9.902, 1.031], [3.998, 5.512, 5.199], [3.992, 6.98, 7.145], [5.988, 8.403, 7.135], [5.995, 9.857, 5.137], [7.987, -0.035, 9.159], [7.988, 1.338, 11.202], [1.999, 2.757, 11.188], [1.999, 4.113, 9.13], [7.986, -0.02, 13.254], [7.989, 1.37, 15.273], [1.996, 2.788, 15.313], [1.997, 4.092, 13.251], [7.987, 5.505, 9.077], [0.007, 6.98, 11.225], [1.995, 8.611, 11.192], [1.996, 9.87, 9.112], [7.986, 5.487, 13.343], [-0.004, 7.007, 15.257], [1.999, 8.433, 15.237], [1.996, 9.886, 13.254], [3.998, -0.04, 9.162], [3.996, 1.338, 11.204], [5.991, 2.758, 11.188], [5.99, 4.112, 9.13], [4.002, -0.023, 13.259], [3.996, 1.375, 15.273], [5.994, 2.789, 15.319], [5.994, 4.086, 13.253], [3.997, 5.514, 9.094], [3.985, 6.983, 11.227], [5.992, 8.569, 11.194], [5.993, 9.863, 9.126], [4.0, 5.483, 13.34], [4.0, 7.006, 15.256], [5.991, 8.453, 15.265], [5.995, 9.873, 13.247], [7.995, 0.003, 17.308], [7.99, 1.492, 19.258], [1.998, 2.907, 19.269], [1.998, 4.272, 17.241], [7.991, 0.074, 21.26], [7.99, 1.483, 23.263], [1.998, 2.894, 23.276], [1.998, 4.305, 21.276], [7.991, 0.075, 25.264], [7.991, 1.48, 27.267], [1.997, 2.898, 27.285], [1.998, 4.304, 25.277], [7.99, 0.073, 29.267], [7.988, 1.435, 31.287], [2.0, 2.823, 31.207], [1.996, 4.336, 29.276], [7.99, 5.681, 17.321], [7.993, 7.15, 19.276], [1.998, 8.564, 19.277], [1.998, 9.889, 17.224], [7.991, 5.72, 21.263], [7.991, 7.133, 23.26], [1.998, 8.548, 23.277], [1.998, 9.962, 21.279], [7.991, 5.718, 25.254], [7.991, 7.138, 27.24], [1.998, 8.547, 27.275], [1.998, 9.962, 25.277], [7.991, 5.754, 29.242], [7.989, 7.079, 31.292], [1.995, 8.495, 31.252], [1.999, 9.961, 29.281], [3.991, 0.003, 17.305], [3.997, 1.492, 19.257], [5.993, 2.908, 19.272], [5.993, 4.273, 17.246], [3.996, 0.074, 21.259], [3.996, 1.483, 23.262], [5.993, 2.895, 23.276], [5.993, 4.306, 21.278], [3.996, 0.075, 25.263], [3.996, 1.482, 27.266], [5.994, 2.898, 27.285], [5.993, 4.304, 25.277], [3.996, 0.073, 29.264], [3.997, 1.431, 31.287], [5.99, 2.826, 31.203], [5.994, 4.338, 29.274], [3.996, 5.681, 17.322], [3.993, 7.15, 19.277], [5.993, 8.557, 19.276], [5.993, 9.899, 17.233], [3.995, 5.719, 21.264], [3.995, 7.132, 23.262], [5.993, 8.547, 23.276], [5.993, 9.961, 21.276], [3.996, 5.717, 25.256], [3.995, 7.138, 27.243], [5.993, 8.547, 27.276], [5.993, 9.962, 25.277], [3.995, 5.748, 29.242], [3.997, 7.083, 31.285], [5.996, 8.499, 31.26], [5.992, 9.961, 29.283]]}, "run_times": ["r²SCAN+rVV10 relaxation of a strained layer in VASP, 2 runs (4 to 32 atoms): 65 to 2,809 s each on 16 vCPUs (AMD EPYC, Intel Xeon).", "r²SCAN and HSE06 levels of a strained layer in VASP, 2 runs (4 to 32 atoms): 246 to 2,055 s each on 16 vCPUs (AMD EPYC, Intel Xeon).", "r²SCAN levels of a strained layer, without and with spin–orbit coupling, in VASP, 2 runs (4 to 32 atoms): 62 to 414 s each on 16 vCPUs (AMD EPYC, Intel Xeon).", "r²SCAN relaxation of the superlattice in VASP (128 atoms): 2,409 s on 60 vCPUs (AMD EPYC)."]}